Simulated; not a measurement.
{"formula": "Mn3Ge", "space_group": "I4/mmm", "property": "plasma frequency and Fermi velocity", "method": {"name": "r²SCAN", "program": "The DFT code and BoltzTraP2 26.3.1", "known_error": "In our tests on 28 metals, its plasma frequencies missed the measured ones by 13% in the median and were mostly too high, most of all in the magnets Fe and FeSn, at 1.7 and 2.6 times the measured."}, "notes": ["BoltzTraP2 interpolated the bands from 330 irreducible k-points. The sums over the Fermi surface are at 300 K, without spin–orbit coupling. The plasma frequency is Drude's, unscreened. All electrons are taken to have one mean free path λ, which isn't calculated. Correlations that make electrons heavier are left out.", "These are the figures of the magnetic order that is given, and can change much with that order.", "The remaining notes are on the crystal's structure and ground state.", "r²SCAN can give a metal moments that are too large, or that the real one lacks, and can choose the wrong order.", "r²SCAN's large moments on Mn made several metals' volumes over 5% too large in our tests."], "structure": {"cell": {"a": 3.754, "c": 7.288}, "sites": [["Mn", "2a", 0, 0, 0], ["Mn", "4d", 0, 0.5, 0.25], ["Ge", "2b", 0, 0, 0.5]], "relaxed_in": "r²SCAN", "starting_structure": "a calculated one from the Alexandria database"}, "values": {"plasma_frequency_eV": 3.79, "rms_fermi_velocity_1e5_m_per_s": 3.84, "resistivity_times_mean_free_path_1e-16_ohm_m2": 13.9, "lowest_plasma_frequency_eV": 3.67, "highest_plasma_frequency_eV": 3.85, "resistivity_times_mean_free_path_along_best_axis_1e-16_ohm_m2": 13.5, "resistivity_times_mean_free_path_along_worst_axis_1e-16_ohm_m2": 15.0, "spin_polarisation_of_current_percent": -50}, "ground_state": {"method": "r²SCAN", "program": "dft", "energy_above_hull_meV_per_atom": 0, "magnetic_order": "ferrimagnetic"}, "notes_on_the_results": {"notes": ["The plasma frequency is 3.85 eV in the ab plane and 3.67 along c, with a root mean square of 3.79.", "The resistivity times λ is 13.5 × 10⁻¹⁶ Ω m² in the ab plane and 15.0 along c, with a harmonic mean of 13.9.", "The mean plasma frequency is 1.90 eV for the majority spin and 3.28 eV for the minority spin, which add in squares. In these sums the two spins have 0.10 and 0.38 states per eV and atom, with root-mean-square velocities of 4.26 and 3.73 × 10⁵ m/s. With one relaxation time, the current's spin polarisation is 50%, in favour of the minority spin.", "The remaining notes are on the crystal's structure and ground state.", "The crystal's relaxation began in space group Fm-3m with 4 atoms in the primitive cell, and didn't keep that symmetry."]}, "run_times": {"this_property": ["r²SCAN single point with band energies, 3 runs (4 atoms, 1,600 k-points, spin-polarised): from 17 s (bands at 320 k-points) to 33 s (bands at 330 k-points) on 4 vCPUs (Intel Xeon), summing to 71 s.", "BoltzTraP2, band interpolation and Boltzmann transport, 2 runs (4 atoms, 6 bands): 10 s (330 irreducible k-points) and 12 s (163 irreducible k-points) on 4 vCPUs (Intel Xeon).", "Together these used 6.2 vCPU-minutes."]}}